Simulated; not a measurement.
{"formula": "Ta2NbMn", "space_group": "P4/mmm", "property": "orbital make-up of the electronic states", "method": {"name": "r²SCAN, with Löwdin's projections of the states", "program": "our DFT code", "known_error": "In our tests on 61 crystals, our DFT code and VASP agreed within 0.05 eV on a centre and 1 point on a share nine times in ten, but another choice of orbitals often changes a share by 10 to 60% of itself, and typically moves a centre by 0.1 eV, or by 0.3 for an early metal's d and 0.7 for a metal's p."}, "notes": ["Our DFT code projects the states on free atoms' orbitals, made orthogonal by Löwdin's method, and our own script averages over energy, so counts and shares are approximate.", "A shell's centre is the mean energy of the middle 80% of its filled states, over all its element's atoms, and its marks are the means around their 10% and 90% points. Its count includes its share of the bonds, so a formally empty shell has one too.", "Energies are from the Fermi level, and states are counted down to −12 eV, or −17 for Ta 5d and Nb 4d. A shell may have gaps between its marks, so its centre is a mean and needn't be a level. Weight in a distant band can pull a mark far out, and the centre too.", "Densities of states are of both spins, and are converged to about 5%, except beside narrow peaks and in dips. Those at the Fermi level are averaged over about 0.1 eV, so beside a steep edge they take in its tail.", "The rest of the states lies in shells that aren't named, such as most elements' outer s, or in no orbital, as between the atoms. Most metals' empty p shells aren't projected on, so their neighbours' counts and shares take in part of that weight.", "These states are calculated without spin–orbit coupling, which would split Ta 5d."], "values": {"filled_shells": {"Ta 5d": {"electrons_per_atom": 4.0, "centre_eV": -2.24, "lower_mark_eV": -4.0, "upper_mark_eV": -0.6}, "Nb 4d": {"electrons_per_atom": 4.3, "centre_eV": -1.95, "lower_mark_eV": -4.0, "upper_mark_eV": -0.4}, "Mn 3d": {"electrons_per_atom": 5.9, "centre_eV": -1.72, "lower_mark_eV": -3.4, "upper_mark_eV": -0.7}}, "states_at_the_fermi_level_per_eV_per_atom": 0.65, "mean_states_per_eV_per_atom_in_ranges_from_the_fermi_level": {"−1.5 to 0 eV": 1.25, "−0.3 to 0 eV": 0.84, "0 to 0.3 eV": 0.58, "0 to 1.5 eV": 0.76}, "shares_at_the_fermi_level_percent": {"Ta 5d": 38, "Nb 4d": 27, "Mn 3d": 17, "the rest": 18}, "states_at_the_fermi_level_per_eV_per_atom_of_its_element": {"Ta 5d": 0.49, "Nb 4d": 0.71, "Mn 3d": 0.46}}, "structure": {"cell": {"a": 3.136, "c": 6.55}, "sites": [["Ta", "2g", 0, 0, 0.2708], ["Nb", "1c", 0.5, 0.5, 0], ["Mn", "1d", 0.5, 0.5, 0.5]], "relaxed_in": "r²SCAN", "starting_structure": "a calculated one from the Alexandria database"}, "ground_state": {"method": "r²SCAN", "program": "our DFT code", "energy_above_hull_meV_per_atom": 69, "magnetic_order": "none"}, "notes_on_the_results": {"notes": ["Within 1.5 eV of the Fermi level the density of states, per eV and atom and averaged over about 0.1 eV, is highest (1.67) at −0.90 eV. It stays above half of that from −2.33 to −0.12 eV, which reaches beyond those 1.5 eV. Within 1.5 eV of the Fermi level it is lowest (0.50) at +0.40 eV."]}, "run_times": {"this_property": ["Our DFT code, r²SCAN single point with density of states (4 atoms, 726 k-points, 4,410-point k-mesh for the density of states): 19 s on 4 vCPUs (AMD EPYC)."]}}